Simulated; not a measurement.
{"formula": "Ba3Yb2O5Cl2", "space_group": "I4/mmm", "property": "a calculation that gave no result", "of": {"calculation": "the dielectric response"}, "method": {"name": "the dielectric response, for the crystal as relaxed in r²SCAN", "program": "dft"}, "notes": ["Perturbation theory here doesn't take r²SCAN with spin. So this calculation moves atoms for the vibrations and the Born charges, and takes the electronic permittivity from HSE06, or failing that from PBEsol. It also repeats the whole in PBEsol, for comparison.", "The remaining notes are on the crystal's structure and ground state.", "r²SCAN binds trivalent Yb too weakly, by about 0.6 eV for each Yb atom beyond its usual error, and divalent YbCl₂ by 0.4, in our tests against measurement. It also puts Yb's filled 4f levels too high, which narrows the gap of a compound of divalent Yb or closes it.", "Beside the open 4f shell of trivalent Ce, Eu or Yb, the gap in r²SCAN usually opens at the 4f levels, and was 4 to 8 times too narrow in our tests on five oxides.", "With spin–orbit coupling a gap in r²SCAN is usually too narrow, so it needn't be nearer the real one than the gap without.", "r²SCAN can choose the wrong magnetic order, or give one to a crystal that really has none."], "caution": "The crystal's structure or ground state is in some doubt; see the notes after the results.", "structure": {"cell": {"a": 4.361, "c": 24.844}, "sites": [["Ba", "2a", 0, 0, 0], ["Ba", "4e", 0, 0, 0.1611], ["Yb", "4e", 0, 0, 0.4158], ["O", "2b", 0, 0, 0.5], ["O", "8g", 0, 0.5, 0.0949], ["Cl", "4e", 0, 0, 0.2954]], "relaxed_in": "r²SCAN", "starting_structure": "a calculated one from the Open Quantum Materials Database"}, "ground_state": {"method": "r²SCAN", "program": "dft", "energy_above_hull_meV_per_atom": 0, "magnetic_order": "antiferromagnetic", "kind_of_order_is_decided_in_this_method": false}, "notes_on_the_results": {"notes": ["The electrons settled in another state.", "The remaining notes are on the crystal's structure and ground state.", "The magnetic order is undecided, since the lowest states are too close to rank with confidence.", "The gap depends on the order: in r²SCAN and on the same k-points, another state, with a net moment of 2.0 μB per formula unit, has a gap that is 0.27 eV narrower.", "In its magnetic order, a distortion strains the crystal by up to 0.2%, which is averaged out in the structure that is given."]}, "run_times": {"this_calculation": ["r²SCAN single point with Berry-phase polarisation, 3 runs (24 atoms, 6×6×6 k-mesh, spin-polarised): 3.8 to 7.3 min each on 16 vCPUs (AMD EPYC), summing to 17 min.", "r²SCAN single point with Berry-phase polarisation, with its SCF unconverged (24 atoms, 6×6×6 k-mesh, spin-polarised): 7.2 min on 16 vCPUs (AMD EPYC).", "Together these used 6.4 vCPU-hours."]}}